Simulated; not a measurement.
{"formula": "TlAgCeCl6", "space_group": "P-31c", "property": "band gap", "method": {"name": "HSE06, without phonons or spin–orbit coupling, but for the values that name the coupling", "program": "dft", "known_error": "In our three tests on gaps that end in an empty f level, HSE06 without spin–orbit coupling lay 0 to 1.1 eV above the measured optical gap."}, "notes": ["HSE06's band edges were sought on its k-mesh, at points where the ground state's bands lie at or near their edges, and where its own levels pointed to a narrower gap. So a place that symmetry doesn't fix is usually taken from those bands, and is only rough.", "The change that spin–orbit coupling makes to the gap is from HSE06 made self-consistent with it.", "In our tests on five halides of Tl or Pb, HSE06's gap with the coupling was 0.4 to 1.0 eV narrower than the measured one.", "Coordinates of k are in the reciprocal axes of the conventional cell."], "structure": {"cell": {"a": 6.851, "c": 13.601}, "sites": [["Tl", "2b", 0, 0, 0], ["Ag", "2c", "1/3", "2/3", 0.25], ["Ce", "2d", "2/3", "1/3", 0.25], ["Cl", "12i", 0.0086, 0.3688, 0.6358]], "relaxed_in": "r²SCAN+rVV10", "starting_structure": "a calculated one from the Alexandria database"}, "values": {"band_gap_eV": 1.74, "gap_type": "direct", "valence_top_at": "near k = (0.66, −0.33, 0.5)", "conduction_bottom_at": "near k = (0.66, −0.33, 0.5)", "least_direct_gap_eV": 1.74, "band_gap_with_spin_orbit_eV": 1.57, "least_direct_gap_with_spin_orbit_eV": 1.57}, "ground_state": {"method": "r²SCAN+rVV10", "program": "dft", "energy_above_hull_meV_per_atom": 47, "band_gap_eV": 0.6, "band_gap_with_spin_orbit_eV": 0.5, "magnetic_order": "none"}, "notes_on_the_results": {"notes": ["The conduction bands are as low at Γ, to within 0.01 eV.", "The coupling changes the ground state's gap by at most a third, and on average narrows its direct gaps by under a third of the least one, so the bands are taken not to be inverted by it."]}, "run_times": {"this_property": ["HSE06 single point with band energies, 3 runs (18 atoms): from 65 s (12 k-points, bands at 3 k-points) to 3.3 min (32 k-points, bands at 1 k-point) on 16 vCPUs, summing to 6.3 min.", "HSE06+SOC single point with band energies (18 atoms, 18 k-points, bands at 1 k-point): 18 min on 16 vCPUs (Intel Xeon).", "Together these used 6.5 vCPU-hours."]}}